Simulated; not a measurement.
{"formula": "TlS", "space_group": "I4/mcm", "property": "the gap's shift by zero-point motion and by warming, and its slope", "method": {"name": "the gap with temperature, starting from the crystal as relaxed in r²SCAN+rVV10", "program": "VASP 6.6.1; our DFT code; the learned potential PET-OMAD", "settings": {"functional": "r2SCAN"}, "run_in": "r²SCAN", "in_general": "Second-order perturbation theory (Allen, Heine and Cardona, non-adiabatic) shifts the ground state's band edges by PBEsol's or r²SCAN's harmonic phonons, corrected for long polar waves. Thermal expansion comes from a learned potential, which relaxes the crystal itself, and its effect from the ground state's method. Anharmonicity, spin–orbit coupling and excitons are omitted. PBE's zero-point shifts mostly lie within 25% of measured ones (Miglio and others, 2020), and slopes are usually too gentle. A run that names no functional takes r²SCAN where the tool allows that for the crystal, and otherwise PBEsol. In our tests on 15 crystals, r²SCAN's zero-point shifts were 40% over measured ones at the median. PBEsol's shifts are ABINIT's or Quantum ESPRESSO 7.5's, with our own pseudopotentials. r²SCAN's are VASP's, from displaced supercells. Our scripts join the sums and work out α, the expansion, supercells' force constants and, outside ABINIT, the longest waves."}, "structure": {"cell": {"a": 7.761, "c": 6.855}, "sites": [["Tl", "4a", 0, 0, 0.25], ["Tl", "4b", 0, 0.5, 0.25], ["S", "8h", 0.1745, 0.6745, 0]], "relaxed_in": "r²SCAN+rVV10", "starting_structure": "a measured one from the Crystallography Open Database"}, "values": {"zero-point_shift_of_the_gap_with_r²SCAN's_phonons_in_meV": null, "shift_of_the_gap_at_300_K_from_the_static_crystal's_with_r²SCAN's_phonons_in_meV": null, "change_of_the_gap_with_temperature_near_300_K_with_r²SCAN's_phonons_in_meV/K": null, "change_of_the_gap_with_temperature_near_300_K_at_a_fixed_lattice_with_r²SCAN's_phonons_in_meV/K": -0.753, "zero-point_shift_of_the_gap_at_a_fixed_lattice_with_r²SCAN's_phonons_in_meV": -110, "shift_of_the_gap_at_300_K_at_a_fixed_lattice_with_r²SCAN's_phonons_in_meV": -286, "band_gap_at_300_K_with_r²SCAN's_phonons_in_eV": null, "Fröhlich_coupling_α_of_the_more_strongly_coupled_carrier_with_r²SCAN's_phonons": 2.6}, "notes_on_the_results": {"notes": ["The gap with temperature, by the non-adiabatic theory of Allen, Heine and Cardona in VASP, with r²SCAN's electrons and harmonic phonons in the ground state's own cell. Between the ground state's band edges this calculation has a gap of 0.65 eV.", "At a fixed lattice, zero-point motion moves the valence edge (at the zone-boundary point k = (1, 0, 0)) by +43 meV and the conduction edge (at a point near k = (0.5, 0.5, 0.26)) by −67, and so the gap by −110. At 300 K these are +137, −150 and −286 meV.", "For comparison, the long-range field of polar phonons alone would bind a hole by 34 meV (α = 2.6, with ⟨√m⟩² = 0.55 electron masses), and an electron by 26 meV (α = 1.9, with ⟨√m⟩² = 0.32 electron masses). That is Fröhlich's αħω, with ε∞ = 8.5, ε₀ = 64.5 and a mean polar phonon of 13 meV. The Born charges and ε∞ are by perturbation theory in our DFT code, with r²SCAN.", "The phonons' mean energy is 16 meV. The atoms' root mean square displacements along one axis at 0 and 300 K are, in pm: S 5.9 and 13.8; Tl 4.7 and 19.9.", "The thermal expansion is left out, since in the learned potential PET-OMAD, which relaxes the structure in place of DFT, some modes change so steeply with strain that the approximation fails by 300 K, as it does near a soft mode or in a very anharmonic crystal. Taken at face value it gives a mean linear coefficient of 41.2 × 10⁻⁶/K.", "Without the expansion there are no totals. At a fixed lattice, the gap changes by −0.753 meV/K near 300 K.", "The phonons were calculated in one supercell, of 128 atoms and with one wave vector for its electrons, and interpolated to a mesh of 12×12×12, with a correction for longer polar waves. Halving that mesh moves the shifts at 0 and 300 K by 52 and 32 meV, and the slope by 0.09 meV/K, so they are rough. The sum's broadening, of 20 meV, makes the polar phonons' part of the slope a tenth or two too steep. The conduction edge's shift was taken 0.07 Å⁻¹ from it, at the nearest point that the sums' meshes hold, which makes it less sure. Tl moves so far that anharmonicity, which is left out, probably matters at 300 K. Spin–orbit coupling is left out, which with Tl can change an edge and its shift.", "In a first supercell, of 64 atoms, a phonon branch came out imaginary or nearly so between the calculated wave vectors, so the run was repeated in one of 128 atoms, whose result this is. The first supercell's shifts at a fixed lattice, at 0 and 300 K, were −110 and −277 meV, with a slope of −0.724 meV/K."]}, "run_times": {"this_calculation": ["Our DFT code, r²SCAN single point (8 atoms, 5×5×5 k-mesh): 5 s on 4 vCPUs (Intel Xeon).", "Our DFT code, r²SCAN DFPT permittivity and Born charges with their ground state (8 atoms, 5×5×5 k-mesh, 6×6×6 k-mesh for the field's response in a reduced basis, 10×10×10 k-mesh for the sum of the electric susceptibility): 58 s on 16 vCPUs (Intel Xeon).", "The learned potential PET-OMAD, relaxation, and quasi-harmonic phonons in supercells (8-atom unit cell): 2.3 min on 4 vCPUs (AMD EPYC)."]}}